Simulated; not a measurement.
{"formula": "RaCd2P2", "space_group": "P-3m1", "property": "spin–orbit splittings at the band edges", "method": {"name": "r²SCAN with spin–orbit coupling", "program": "dft", "known_error": "In our tests on 11 semiconductors with no atom heavier than tellurium, r²SCAN's split-off energies were typically 5% under the measured ones (in Carrier and Wei, arXiv:cond-mat/0403409), while its gaps are usually too narrow, and its spin splittings have had only one test against measurement (Sakano et al., arXiv:1205.3005)."}, "notes": ["The bands, and so the gap, were made self-consistent with spin–orbit coupling, with no atom moved.", "The crystal has an inversion, which with time reversal keeps every level twofold, so no band's spins are split.", "The remaining notes are on the crystal's structure and ground state.", "Nearly all the compounds of Ra from which the hull is built are copies of like elements' compounds, so a missing competing phase is likelier than usual."], "caution": "The crystal's structure or ground state is in some doubt; see the notes after the results.", "structure": {"cell": {"a": 4.429, "c": 7.765}, "sites": [["Ra", "1a", 0, 0, 0], ["Cd", "2d", "1/3", "2/3", 0.3726], ["P", "2d", "1/3", "2/3", 0.7261]], "relaxed_in": "r²SCAN+rVV10", "starting_structure": "a guess, made by putting other elements into another crystal's structure, with its cell estimated from like compounds, by learned potentials and a fit to DFT's volumes"}, "values": {"r²SCAN_gap_without_the_coupling_eV": 1.0, "r²SCAN_gap_with_the_coupling_eV": 0.97, "valence_top_at": "Γ", "conduction_bottom_at": "Γ", "valence_split_off_energy_eV": 0.11, "valence_spin_splitting_meV": 0, "valence_spin_splitting_coefficient_α_eV_Å": 0, "conduction_spin_splitting_meV": 0, "conduction_spin_splitting_coefficient_α_eV_Å": 0}, "ground_state": {"method": "r²SCAN+rVV10", "program": "dft", "energy_above_hull_meV_per_atom": 0, "magnetic_order": "none"}, "notes_on_the_results": {"notes": ["Without the coupling, the valence edge at Γ has three levels within 134 meV. With it, the second pair of levels there lies 42 meV lower than the first, and the third 190 meV lower. That fits one threefold level which the crystal field has split, with a split-off energy of 107 meV, though the levels' orbitals weren't examined.", "Without the coupling, the conduction edge isn't a threefold level that lies clear of the other bands, so it gets no split-off energy.", "The remaining notes are on the crystal's structure and ground state.", "At its size, the gap in r²SCAN+rVV10 is typically 20 to 40% too narrow, by our tests, and can be under half the real one."]}, "run_times": {"this_property": ["r²SCAN single point, 2 runs (5 atoms): 5 s (75 k-points) and 10 s (375 k-points) on 4 vCPUs (Intel Xeon).", "r²SCAN single point with band energies, 4 runs (5 atoms, 75 k-points): from 5 s (bands at 7 k-points) to 12 s (bands at 68 k-points) on 4 vCPUs (Intel Xeon), summing to 29 s.", "r²SCAN+SOC single point with band energies (5 atoms, 75 k-points, with a search for the band edges over many further k-points): 44 s on 16 vCPUs (Intel Xeon).", "Together these used 15 vCPU-minutes."]}}